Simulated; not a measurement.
{"formula": "YH2", "space_group": "Fm-3m", "property": "relaxed structure and ground state", "method": {"name": "HSEsol", "program": "dft", "in_general": "The crystal is relaxed with density functional theory in a plane-wave PAW code, using HSEsol, a hybrid of PBEsol with a quarter of exact exchange at short range, with spin. DFT starts from a learned potential's guess (PET-MAD or PET-OMat) where that lies near the starting structure, and from the starting structure too where the guess goes far. A few collinear magnetic orders are tried wherever a moment survives, and the relaxation keeps the starting symmetry unless such an order lowers it. All this is at 0 K, for perfectly ordered crystals, without zero-point energy, spin–orbit coupling, a Hubbard U or long-range dispersion forces. Here r²SCAN relaxes each crystal first and searches its magnetic orders. HSEsol then relaxes it again on a coarser k-mesh, and its energy is corrected to the usual mesh by the change that r²SCAN shows between the two. In HSE06, where we tested it, that leaves an error of about 2 meV per atom in an insulator, and up to 20 in a metal. Where both functionals give a crystal no moments and a gap of over 0.15 eV, and r²SCAN shows that the coarser mesh displaces its structure, that is corrected in the same way.", "caveats": ["HSEsol keeps HSE06's screening length, which HSE06's authors chose partly by its agreement with 13 solids' measured band gaps."]}, "notes": ["HSEsol began from r²SCAN's result, and ran on a coarser k-mesh. Its energy is corrected to the usual mesh by the change that r²SCAN shows between the two, which in a metal leaves it uncertain by 5 to 20 meV per atom."], "values": {"volume_Å3_per_atom": 11.4, "density_g_per_cm3": 4.41, "formation_energy_eV_per_atom": -0.852, "band_gap_eV": 0.0, "magnetic_order": "none"}, "structure": {"cell": {"a": 5.153}, "sites": [["Y", "4a", 0, 0, 0], ["H", "8c", 0.25, 0.25, 0.25]], "relaxed_in": "HSEsol", "starting_structure": "a measured one from the Crystallography Open Database", "before_relaxation": {"space_group": "Fm-3m", "cell": {"a": 5.199}, "sites": [["Y", "4a", 0, 0, 0], ["H", "8c", 0.25, 0.25, 0.25]]}}, "measured": ["Measured at an unlisted temperature: a = 5.199 Å (Wyckoff, Crystal Structures, volume 1, 1963; COD 9009050). The relaxed volume is 2.6% smaller."], "notes_on_the_results": {"notes": ["Relaxed YH₂: space group Fm-3m, 3 atoms in the primitive cell, 11.40 Å³ per atom, 4.41 g/cm³", "Neighbours: Y has 8 H at 2.23 Å and 12 Y at 3.64 Å [YH₈ cube]. H has 4 Y at 2.23 Å.", "Formation energy: −0.852 eV per atom, from hcp Y (space group P6_3/mmc, ferromagnetic in the lowest state that our search found in HSEsol, unlike the real metal) and H₂ molecules.", "Magnetism: no moments. No lower state with moments came from a search in r²SCAN.", "r²SCAN had relaxed the crystal to 11.73 Å³ per atom.", "Band gap (HSEsol): none, so it is a metal."]}, "run_times": {"this_calculation": ["The learned potential PET-MAD, first guess at the structure, which DFT may not use (3 atoms): 15 s on 4 vCPUs (Intel Xeon).", "r²SCAN single point, 6 runs (3 atoms): from 3 s (1,024 k-points, light settings) to 8 s (6×6×6 k-mesh, spin-polarised) on 4 vCPUs, summing to 33 s.", "r²SCAN relaxation, 2 runs (3 atoms, 4 steps): 7 s (18×18×18 k-mesh) and 9 s (1,024 k-points) on 4 vCPUs (Intel Xeon).", "r²SCAN relaxation (3 atoms, 18×18×18 k-mesh, spin-polarised, 4 steps): 13 s on 16 vCPUs (Intel Xeon).", "HSEsol relaxation (3 atoms, 9×9×9 k-mesh, 5 steps): 27 s on 16 vCPUs (AMD EPYC).", "Together these used 15 vCPU-minutes."]}}